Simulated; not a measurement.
{"formula": "V6Mo5Ru", "space_group": "Immm", "property": "orbital make-up of the electronic states", "method": {"name": "r²SCAN, with Löwdin's projections of the states", "program": "our DFT code", "known_error": "In our tests on 61 crystals, our DFT code and VASP agreed within 0.05 eV on a centre and 1 point on a share nine times in ten, but another choice of orbitals often changes a share by 10 to 60% of itself, and typically moves a centre by 0.1 eV, or by 0.3 for an early metal's d and 0.7 for a metal's p."}, "notes": ["Our DFT code projects the states on free atoms' orbitals, made orthogonal by Löwdin's method, and our own script averages over energy, so counts and shares are approximate.", "A shell's centre is the mean energy of the middle 80% of its filled states, over all its element's atoms, and its marks are the means around their 10% and 90% points. Its count includes its share of the bonds, so a formally empty shell has one too.", "Energies are from the Fermi level, and states are counted down to −12 eV, or −17 for V 3d and Mo 4d. A shell may have gaps between its marks, so its centre is a mean and needn't be a level. Weight in a distant band can pull a mark far out, and the centre too.", "Densities of states are of both spins, and are converged to about 5%, except beside narrow peaks and in dips. Those at the Fermi level are averaged over about 0.1 eV, so beside a steep edge they take in its tail.", "The rest of the states lies in shells that aren't named, such as most elements' outer s, or in no orbital, as between the atoms. Most metals' empty p shells aren't projected on, so their neighbours' counts and shares take in part of that weight."], "values": {"filled_shells": {"V 3d": {"electrons_per_atom": 3.9, "centre_eV": -1.85, "lower_mark_eV": -3.8, "upper_mark_eV": -0.5}, "Mo 4d": {"electrons_per_atom": 5.4, "centre_eV": -2.3, "lower_mark_eV": -4.0, "upper_mark_eV": -0.7}, "Ru 4d": {"electrons_per_atom": 7.3, "centre_eV": -3.02, "lower_mark_eV": -4.3, "upper_mark_eV": -1.2}}, "states_at_the_fermi_level_per_eV_per_atom": 0.55, "mean_states_per_eV_per_atom_in_ranges_from_the_fermi_level": {"−1.5 to 0 eV": 1.23, "−0.3 to 0 eV": 0.61, "0 to 0.3 eV": 0.52, "0 to 1.5 eV": 0.79}, "shares_at_the_fermi_level_percent": {"V 3d": 44, "Mo 4d": 32, "Ru 4d": 6, "the rest": 19}, "states_at_the_fermi_level_per_eV_per_atom_of_its_element": {"V 3d": 0.48, "Mo 4d": 0.41, "Ru 4d": 0.38}}, "structure": {"cell": {"a": 4.308, "b": 6.087, "c": 12.912}, "sites": [["V", "4g", 0, 0.2502, 0], ["V", "8l", 0, 0.2498, 0.334], ["Mo", "2b", 0, 0.5, 0.5], ["Mo", "4i", 0, 0, 0.1667], ["Mo", "4j", 0.5, 0, 0.3347], ["Ru", "2c", 0.5, 0.5, 0]], "relaxed_in": "r²SCAN", "starting_structure": "a calculated one from the Alexandria database"}, "ground_state": {"method": "r²SCAN", "program": "our DFT code", "energy_above_hull_meV_per_atom": 0, "magnetic_order": "none"}, "notes_on_the_results": {"notes": ["Within 1.5 eV of the Fermi level the density of states, per eV and atom and averaged over about 0.1 eV, is highest (1.68) at −0.70 eV. Within 1.5 eV of the Fermi level it is lowest (0.48) at +0.40 eV."]}, "run_times": {"this_property": ["Our DFT code, r²SCAN single point with density of states (12 atoms, 9×9×9 k-mesh, 16×16×16 k-mesh for the density of states): 60 s on 16 vCPUs (AMD EPYC)."]}}